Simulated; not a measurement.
{"formula": "NaCrSi2O6", "space_group": "C2/c", "property": "the elastic constants, and the bulk, shear and Young's moduli", "method": {"name": "small strains, starting from the crystal as relaxed in BLYP", "program": "our DFT code", "run_in": "BLYP", "as_run": ["Our DFT code strained the relaxed crystal, in BLYP."], "in_general": "The cell is strained slightly along each independent direction, its atoms are relaxed, and the elastic constants are read from the stresses, in the ground state's own method and magnetic order. The moduli are Hill's means for a dense polycrystal at 0 K. They say how a perfect crystal gives at first, and nothing of when it yields or breaks. Our DFT code, VASP or ABINIT gives the forces and stresses, and our own scripts fit the constants to them. Outside our DFT code they also relax the atoms, and they correct VASP's stress for its cutoff."}, "notes": ["Our DFT code strained the relaxed crystal, in BLYP."], "structure": {"cell": {"a": 9.806, "b": 8.866, "c": 5.382, "beta": 108.13}, "sites": [["Na", "4e", 0, 0.2051, 0.25], ["Cr", "4e", 0, 0.5944, 0.25], ["Si", "8f", 0.2074, 0.0905, 0.7639], ["O", "8f", 0.1149, 0.4207, 0.1371], ["O", "8f", 0.1376, 0.2562, 0.6992], ["O", "8f", 0.1486, 0.0041, 0.9834]], "relaxed_in": "BLYP", "starting_structure": "a measured one from the Crystallography Open Database"}, "values": {"bulk_modulus_in_GPa": 115, "shear_modulus_in_GPa": 71, "Young's_modulus_in_GPa": 176}, "notes_on_the_results": {"notes": ["Elastic constants in GPa (atoms relaxed under strains of about 1%, x along a and y in the plane of a and b): C₁₁ = 194, C₁₂ = 80.0, C₁₃ = 51.5, C₂₂ = 200, C₂₃ = 63.0, C₃₃ = 268, C₄₄ = 67.5, C₅₅ = 53.6, C₆₆ = 87.0, C₁₅ = 15.7, C₂₅ = 6.4, C₃₅ = 7.1, C₄₆ = −1.1.", "A polycrystal, by Hill's mean: bulk modulus 115 GPa, shear modulus 70.6 GPa, Young's modulus 176 GPa, Poisson's ratio 0.25."]}, "run_times": {"this_calculation": ["Our DFT code, BLYP relaxation in a fixed cell for the elastic constants, 9 runs (20 atoms, 90 k-points, spin-polarised): from 17 s (1 step) to 54 s (5 steps) on 16 vCPUs, summing to 5.1 min."]}}